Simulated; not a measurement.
{"formula": "Mo2(PO4)3", "space_group": "P-1", "property": "magnetic ordering temperature, exchange couplings and magnons", "method": {"name": "r²SCAN+U (U = 2.7 eV on Mo) fit to collinear orders' energies, with a classical Monte Carlo", "program": "The DFT code and UppASD 6.0.2", "known_error": "On oxides and fluorides with a U it was mostly too low, and came within a quarter of the measured ordering temperature for 7 of 9 in our first test but only 1 of 11 in a second, where it gave 0.1 to 2 times the measured one, and it was far too high for a ferromagnetic iodide."}, "notes": ["These values belong to the calculated collinear order, which may well not be the real one, and another order would have others.", "The couplings are from the energies of collinear orders, with the relaxed crystal held. 26 runs were made, in cells of up to 68 atoms. The k-meshes have 12 to 27 points.", "The model leaves out anisotropy, which can hold a collinear order against a small gain.", "The Curie–Weiss temperature is much rougher than an ordering temperature, and can have the wrong sign where couplings compete.", "A coupling's neighbours are the number of such pairs that an atom of its first site has, on average.", "With a U the couplings and magnons may still be too strong. Classical spins order too low, which can hide that in the temperature.", "An element's sites are numbered as they come in the structure.", "The remaining notes are on the crystal's structure and ground state.", "The gap in r²SCAN+U may be too narrow, but a U on Mo or W can also open a gap in a crystal that is really a metal.", "r²SCAN+U can choose the wrong magnetic order, or give one to a crystal that really has none."], "caution": "Some of these results are doubtful; see the notes after them.", "values": {"neel_temperature_K": null, "mean_field_temperature_K": null, "curie_weiss_temperature_K": 11, "model_keeps_the_order": false, "magnon_bandwidth_meV": null, "mean_spins_with_what_they_induce_μB": {"Mo1": 1.0, "Mo2": 2.0}, "chief_couplings": [{"pair": "Mo1–Mo2", "distance_Å": 4.77, "neighbours": 1, "spins": "opposed", "J_meV": -1.29}, {"pair": "Mo1–Mo2", "distance_Å": 5.57, "neighbours": 1, "spins": "opposed", "J_meV": 0.3}, {"pair": "Mo1–Mo2", "distance_Å": 5.62, "neighbours": 1, "spins": "opposed", "J_meV": 1.23}, {"pair": "Mo1–Mo2", "distance_Å": 5.62, "neighbours": 1, "spins": "opposed", "J_meV": -0.78}, {"pair": "Mo1–Mo2", "distance_Å": 6.13, "neighbours": 1, "spins": "parallel", "J_meV": 0.63}, {"pair": "Mo1–Mo2", "distance_Å": 6.16, "neighbours": 1, "spins": "parallel", "J_meV": 0.79}, {"pair": "Mo1–Mo2", "distance_Å": 6.16, "neighbours": 1, "spins": "parallel", "J_meV": 0.52}, {"pair": "Mo1–Mo2", "distance_Å": 6.19, "neighbours": 1, "spins": "parallel", "J_meV": 0.55}, {"pair": "Mo1–Mo2", "distance_Å": 6.19, "neighbours": 1, "spins": "parallel", "J_meV": 0.34}, {"pair": "Mo2–Mo2", "distance_Å": 4.91, "neighbours": 1, "spins": "opposed", "J_meV": 1.56}, {"pair": "Mo2–Mo2", "distance_Å": 5.12, "neighbours": 1, "spins": "opposed", "J_meV": 0.88}, {"pair": "Mo2–Mo2", "distance_Å": 5.14, "neighbours": 1, "spins": "opposed", "J_meV": -0.45}, {"pair": "Mo1–Mo1", "distance_Å": 4.98, "neighbours": 1, "spins": "opposed", "J_meV": 0.56}, {"pair": "Mo1–Mo1", "distance_Å": 5.1, "neighbours": 1, "spins": "opposed", "J_meV": -3.03}, {"pair": "Mo1–Mo1", "distance_Å": 5.16, "neighbours": 1, "spins": "opposed", "J_meV": 0.2}]}, "structure": {"cell": {"a": 8.53, "b": 8.566, "c": 8.849, "alpha": 61.55, "beta": 61.86, "gamma": 60.67}, "sites": [["Mo", "2i", 0.1365, 0.1418, 0.0763], ["Mo", "2i", 0.361, 0.3588, 0.431], ["P", "2i", 0.0346, 0.7492, 0.2507], ["P", "2i", 0.2453, 0.539, 0.7455], ["P", "2i", 0.471, 0.0255, 0.2499], ["O", "2i", 0.0001, 0.1905, 0.9314], ["O", "2i", 0.0813, 0.9071, 0.2379], ["O", "2i", 0.0972, 0.7311, 0.7657], ["O", "2i", 0.1511, 0.2546, 0.5982], ["O", "2i", 0.1893, 0.3806, 0.9137], ["O", "2i", 0.1935, 0.5623, 0.2667], ["O", "2i", 0.248, 0.5297, 0.5759], ["O", "2i", 0.2847, 0.0965, 0.2055], ["O", "2i", 0.3671, 0.9913, 0.925], ["O", "2i", 0.4368, 0.5284, 0.7296], ["O", "2i", 0.462, 0.1771, 0.2999], ["O", "2i", 0.476, 0.8401, 0.401]], "relaxed_in": "r²SCAN+U (U = 2.7 eV on Mo)", "starting_structure": "a calculated one from the Alexandria database"}, "ground_state": {"method": "r²SCAN+U", "program": "dft", "energy_above_hull_meV_per_atom": 14, "magnetic_order": "antiferromagnetic"}, "notes_on_the_results": {"notes": ["They are fitted to E = −Σ J e·e over pairs of unit vectors, so a positive J favours parallel spins. There are 16 couplings, out to 6.3 Å, which take in those of longer bonds. Of the couplings, 1 is too small to tell from none, and taken as none. The fit misses the energies by 0.04 meV per spin, where those energies span 4.0 meV per spin. So large a misfit could hide weak couplings that matter, so the results are rough. One of the orders lies 0.59 meV per spin below the calculated order.", "All of one atom's couplings add up to: Mo1 +5.63, Mo2 +1.38 meV. In such a sum each counts as positive where it favours this order. In the model, parallel spins lie 0.68 meV per spin above this order, with the structure held.", "Cooled in UppASD, the model ends in a spiral or canted state, 1.1 meV per spin below this order. That gain is 38.3% of the cooled state's energy. In that state the Mo1–Mo2 pairs at 5.62 Å that are opposed in this order have a mean cosine of +0.01, and the Mo1–Mo2 pairs at 6.19 Å that are parallel in this order have a mean cosine of −0.34.", "In a classical Monte Carlo (UppASD) the cooled state orders at 10 K, against 22 K in mean field. Since that state isn't the collinear order that was calculated, neither of its temperatures is given as a value.", "With the same couplings, quantum spins that all had one S would have mean-field and Curie–Weiss temperatures (S + 1)/S times as large as these classical ones. But the model's moments differ in size, and if the real spins do too, no such factor holds.", "The remaining notes are on the crystal's structure and ground state.", "Another structure of this formula, one from the Materials Project in space group P2_1/c, lies 14 meV per atom below the crystal."]}, "run_times": {"this_property": ["r²SCAN+U single point, 26 runs (spin-polarised): from 16 s to 32 s (both of those: 34 atoms, 3×3×3 k-mesh) on 16 vCPUs (AMD EPYC), summing to 9.9 min.", "UppASD, classical Heisenberg Monte Carlo temperature scan with the model's ground state (4 spins and 24 couplings per cell, supercells of some thousands of spins): 25 s on 16 vCPUs (AMD EPYC).", "Together these used 2.7 vCPU-hours."]}}